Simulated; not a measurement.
{"formula": "MgCd4Te5", "space_group": "I-4m2", "property": "surface energy and band edges", "of": {"face": "(1 0 1)", "terminations": ["Cd, with Te at 0.23 Å and Mg at 0.91 Å beneath it as cut", "Te, with Cd at 0.23 Å, Te at 0.90 Å, Cd at 1.13 Å, Te at 1.82 Å, Cd at 2.05 Å, Te at 2.74 Å and Mg at 2.96 Å beneath it as cut"]}, "method": {"name": "r²SCAN+rVV10 on a slab", "program": "dft"}, "notes": ["The cut breaks 5.3 Cd–Te (2.82 to 2.83 Å) and 1.3 Mg–Te (2.79 Å) bonds per nm², for the two new faces together.", "The slab's two sides differ, so its energy and stress are their means, and any pair of numbers is in the order of the terminations.", "The slab is bare and stoichiometric. A learned potential (PET-OMat) chose its cut.", "The values leave out spin–orbit coupling.", "The remaining notes are on the crystal's structure and ground state.", "The gap in r²SCAN+rVV10 is typically 20 to 30% too narrow, by our tests.", "With spin–orbit coupling a gap in r²SCAN+rVV10 is usually too narrow, so it needn't be nearer the real one than the gap without."], "caution": "Some of these results are doubtful; see the notes after them.", "structure": {"cell": {"a": 4.602, "c": 32.477}, "sites": [["Mg", "2a", 0, 0, 0], ["Cd", "4e", 0, 0, 0.1997], ["Cd", "4e", 0, 0, 0.4009], ["Te", "2c", 0, 0.5, 0.25], ["Te", "4f", 0, 0.5, 0.0484], ["Te", "4f", 0, 0.5, 0.6494]], "relaxed_in": "r²SCAN+rVV10", "starting_structure": "a calculated one, made by putting other elements into a structure from the Materials Project or the Crystallography Open Database and relaxing it with the learned potential PET-OMat", "slab": {"atoms": 50, "thickness_A": 22.8, "surface_cell": {"a": 4.6, "b": 16.56, "gamma": 98.0}}}, "values": {"mean_surface_energy_J_per_m2": null, "ionisation_energy_eV": null, "electron_affinity_eV": null}, "ground_state": {"method": "r²SCAN+rVV10", "program": "dft", "energy_above_hull_meV_per_atom": 1, "magnetic_order": "none"}, "notes_on_the_results": {"notes": ["As cut, the slab has an electric field inside, from a polar cut or from charge that passes between its sides, and it wasn't relaxed. Another termination of this face needn't have one. Such a field tilts a slab's levels, and makes its energy depend on its thickness. So its figures are unreliable, and none is given as a value."], "on_the_method": {"known_error": "None applies, since it gives no value."}}, "run_times": {"this_property": ["The learned potential PET-OMat, first guess at the structure, which DFT may not use (10 atoms): 7 s on 4 vCPUs (Intel Xeon).", "The learned potential PET-OMat, screening and relaxations of candidate slabs, 4 runs (at most 128 atoms): from 29 s (1 face) to 4.8 min (14 faces) on 16 vCPUs (Intel Xeon), summing to 6.8 min.", "r²SCAN+rVV10 relaxation in a fixed cell, 2 runs (cell with vacuum): 51 s (20 atoms, 9 k-points, 5 steps) and 3.4 min (50 atoms, 3 k-points, 4 steps) on 4 vCPUs (Intel Xeon 6975P-C).", "r²SCAN+rVV10 relaxation in a fixed cell (50 atoms, 4 k-points, cell with vacuum, 4 steps): 5 s on one H100 GPU.", "r²SCAN+rVV10 single point, 6 runs: from 13 s (10 atoms, 44 k-points) to 2.8 min (50 atoms, 5 k-points, cell with vacuum) on 4 vCPUs, summing to 7.2 min.", "r²SCAN+rVV10 relaxation in a fixed cell, 3 runs (cell with vacuum, 5 steps): from 55 s (40 atoms, 9 k-points) to 2.4 min (80 atoms, 3 k-points) on 16 vCPUs (Intel Xeon), summing to 4.3 min.", "r²SCAN+rVV10 relaxation in a fixed cell (20 atoms, 9 k-points, cell with vacuum, 6 steps): 1.9 min on 4 vCPUs (AMD EPYC 7R43).", "r²SCAN+rVV10 relaxation in a fixed cell (80 atoms, 4 k-points, cell with vacuum, 5 steps): 7 s on one H100 GPU.", "r²SCAN+rVV10 single point, 9 runs (cell with vacuum): from 11 s (50 atoms, 2 k-points) to 8.5 min (50 atoms, 48 k-points) on 16 vCPUs, summing to 19 min.", "r²SCAN+rVV10 single point, 6 runs: from 26 s (20 atoms, 4 k-points, cell with vacuum) to 5.0 min (10 atoms, 720 k-points) on 4 vCPUs (Intel Xeon), summing to 9.3 min.", "r²SCAN+rVV10 single point, 2 runs (cell with vacuum): 5 s (50 atoms, 10 k-points) and 5 s (80 atoms, 5 k-points) on one H100 GPU.", "r²SCAN+rVV10 single point with band energies, 3 runs (cell with vacuum): from 31 s (40 atoms, 16 k-points, bands at 13 k-points) to 3.4 min (80 atoms, 4 k-points, bands at 10 k-points) on 16 vCPUs, summing to 5.6 min.", "r²SCAN+rVV10 single point with band energies, 2 runs (10 atoms, bands at 1 k-point): 7 s (25 k-points) and 14 s (49 k-points) on 4 vCPUs (Intel Xeon).", "r²SCAN+rVV10 single point with band energies (80 atoms, 5 k-points, bands at 13 k-points, cell with vacuum): 10 s on one H100 GPU.", "HSE06 single point (10 atoms, 49 k-points): 13 s on 16 vCPUs (AMD EPYC).", "HSE06 single point, 4 runs (cell with vacuum): from 41 s (20 atoms, 4 k-points) to 3.9 min (50 atoms, 3 k-points) on 16 vCPUs, summing to 6.6 min.", "Together these used 13 vCPU-hours and 32 s of an H100.", "These runs were for 6 cuts of its faces together."]}}